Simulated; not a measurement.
{"formula": "TaTe3", "space_group": "Cmcm", "property": "electron–phonon coupling and superconductivity", "method": {"name": "Harmonic phonons and their coupling to the electrons by linear response in r²SCAN, without spin–orbit coupling, and then the isotropic Eliashberg equations, with an assumed μ* of 0.13, the conventional value (arXiv:cond-mat/9604124), which we take at the phonons' root mean square energy", "program": "dft", "known_error": "In our tests on 39 superconductors it gave 0.3 to 5.5 times the measured transition temperature, and typically 1.3 times, on 20 its λ was typically 1.5 times the value inferred from experiment, and a few metals that hardly superconduct, or don't, got transitions of up to 12 K."}, "notes": ["The mesh of phonons stands for a supercell 12 Å wide. The electrons' smearing of 0.4 eV, with which the phonons were calculated, can hide a weak charge-density wave. For the sums over the Fermi surface, the phonons and their coupling were interpolated onto a much denser mesh.", "With an eighth of the points on the mesh for the Fermi surface, λ comes out within 1%, and the transition within 0.1 K. The full mesh's density of states is within 3% of the converged one. The phonons' own mesh wasn't refined. At q = (0, 1, 0), q = (0, 1, 0.5), q = (0.5, 0.5, 0) and q = (0.5, 0.5, 0.5) in the reciprocal axes of the cell that is given, where a distortion would double the primitive cell, the phonons are merely interpolated, so an instability there could be missed.", "Spin–orbit coupling is left out, which may matter with Ta.", "Our own script gets the gap at 0 K, which is Δ and not 2Δ, from the isotropic transition by Mitrović's fit, the coherence length from that gap, and the penetration depth from λ and the plasma energy, as means over directions for a crystal without defects."], "caution": "Some of these results are doubtful; see the notes after them.", "values": {"electron_phonon_coupling_lambda": 0.51, "lambda_by_the_element_that_moves": {"Ta": 0.12, "Te": 0.39}, "three_lowest_branches_share_of_lambda_percent": 19, "most_strongly_coupled_share_of_the_zone_that_gives_half_of_lambda_percent": 27, "superconducting_temperature_K": 0.82, "superconducting_temperature_at_other_mu_star_K": {"0.10": 1.4, "0.16": 0.42}, "superconducting_temperature_anisotropic_K": 0.94, "superconducting_temperature_by_mcmillans_formula_K": 0.95, "superconducting_temperature_by_allen_and_dynes_formula_K": 0.97, "superconducting_gap_meV": 0.12, "london_penetration_depth_nm": 78, "coherence_length_nm": 540, "sommerfeld_coefficient_with_phonon_enhancement_mJ_per_K2_per_mol_of_formula_units": 6.2, "states_of_both_spins_at_fermi_level_per_eV_per_atom": 0.44, "plasma_energy_eV": 3.1, "root_mean_square_fermi_speed_1e6_m_per_s": 0.49, "coupling_weighted_logarithmic_mean_phonon_energy_meV": 10, "coupling_weighted_root_mean_square_phonon_energy_meV": 13, "lambda_times_mean_square_phonon_energy_meV2": 82, "phonon_energy_below_which_half_of_lambda_lies_meV": 11, "highest_phonon_energy_meV": 23}, "structure": {"cell": {"a": 3.641, "b": 13.544, "c": 8.717}, "sites": [["Ta", "4c", 0, 0.2378, 0.25], ["Te", "4c", 0, 0.5817, 0.25], ["Te", "8f", 0, 0.1491, 0.5663]], "relaxed_in": "r²SCAN+rVV10", "starting_structure": "a calculated one from the Alexandria database"}, "ground_state": {"method": "r²SCAN+rVV10", "program": "dft", "energy_above_hull_meV_per_atom": 15, "magnetic_order": "none"}, "notes_on_the_results": {"notes": ["The values aren't for the structure given, but for the one to which it relaxes again in r²SCAN without dispersion forces, where its volume is 4.1% larger and its cell's proportions change by 2%.", "The anisotropic transition temperature is from equations that let the gap vary over the Fermi surface, and follow the density of states away from the Fermi level. At a quarter of that temperature, the middle 90% of the states at the Fermi level have gaps of 0.104 to 0.180 meV, a spread of 56% of their mean. With a transition under 1 K, that spread is unsure, and isn't among the values.", "The remaining notes are on the crystal's structure and ground state.", "Another structure of this formula, one built by analogy with a form of TaSe₃, in space group P2_1/m, lies 13 meV per atom below the crystal."]}, "run_times": {"this_property": ["r²SCAN single point (8 atoms, 40 k-points): 12 s on 4 vCPUs (Intel Xeon).", "r²SCAN relaxation, 2 runs (8 atoms): 12 s (432 k-points, 5 steps) and 24 s (240 k-points, 7 steps) on 16 vCPUs.", "r²SCAN DFPT electron–phonon coupling with its ground state, Boltzmann resistivity and Eliashberg equations (8 atoms, 270 k-points, 10-point q-mesh, 5,120-point fine k- and q-mesh): 29 min on 60 vCPUs (Intel Xeon).", "Together these used 29 vCPU-hours."]}}